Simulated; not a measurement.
{"formula": "Ni3Sn4", "space_group": "C2/m", "property": "electric field gradients and quadrupole couplings", "method": {"name": "r²SCAN", "program": "our DFT code", "known_error": "In our tests on 74 crystals, 83 quadrupole couplings of various elements lay typically 10% from the measured ones, and within 25% four times in five, though small ones can be far off."}, "notes": ["The gradients are for atoms at rest. Vzz is the tensor's principal value of largest size. A coupling is the size of eQVzz/h, for the isotope's tabulated quadrupole moment Q (Stone, IAEA, INDC(NDS)-0833, 2021). A site's number counts its element's sites in the structure's order.", "Spin–orbit coupling is left out, which can move the gradients at and beside Sn. In our tests it moved some heavy elements' by next to nothing, and Bi's in Bi₂Se₃ by over half.", "The remaining notes are on the crystal's structure and ground state.", "r²SCAN puts grey tin, the reference for Sn, about 0.1 eV per atom too far below white tin, the metal (against the real difference in Mehl et al., arXiv:2010.07168). So a metal's formation energy can be about 0.1 eV too high for each Sn atom, as our fit to measured intermetallics also finds, with a wide scatter. That changes its energy above the hull only where elemental Sn is a competing phase."], "caution": "Some of these results are doubtful; see the notes after them.", "values": {"sites": {"Ni1": {"Vzz_1e21_V_per_m2": -2.26, "asymmetry": 0.04, "Vzz_axis": "towards a neighbouring Ni", "isotope": "61Ni", "quadrupole_coupling_size_MHz": 8.86, "highest_NQR_line_MHz": 4.43}, "Ni2": {"Vzz_1e21_V_per_m2": 1.99, "asymmetry": 0.34, "Vzz_axis": "at 34° to its shortest bond (to Sn)", "isotope": "61Ni", "quadrupole_coupling_size_MHz": 7.79, "highest_NQR_line_MHz": 3.97}, "Sn1": {"Vzz_1e21_V_per_m2": -15.2, "asymmetry": 0.28}, "Sn2": {"Vzz_1e21_V_per_m2": -9.6, "asymmetry": 0.53}}}, "structure": {"cell": {"a": 12.183, "b": 4.059, "c": 5.2, "beta": 105.06}, "sites": [["Ni", "2a", 0, 0, 0], ["Ni", "4i", 0.2154, 0, 0.3364], ["Sn", "4i", 0.1722, 0, 0.8128], ["Sn", "4i", 0.4274, 0, 0.6864]], "relaxed_in": "r²SCAN", "starting_structure": "a measured one from the Crystallography Open Database"}, "ground_state": {"method": "r²SCAN", "program": "our DFT code", "energy_above_hull_meV_per_atom": 7, "magnetic_order": "none"}, "notes_on_the_results": {"notes": ["By Löwdin's projections, Ni1's d orbitals hold 8.95 electrons, and dxy + dx²−y² − (dxz + dyz)/2 − dz² is −0.02, with z along the axis of Vzz; Ni2's d orbitals hold 8.95 electrons, and dxy + dx²−y² − (dxz + dyz)/2 − dz² is +0.03, with z along the axis of Vzz. These counts move charge from anions to cations, so they compare only between sites with like neighbours, and to about 0.03 electron. A positive imbalance makes Vzz more positive, but uneven p orbitals, which aren't counted, often outweigh it.", "The gradient at Ni1 and Ni2 is less sure than the known error says. In our repeats of gradients over 0.3 × 10²¹ V/m² that passed our other checks, our DFT code's and VASP's sizes differed by over a quarter at 17 of 48 sites of Ni and 12 of 44 of Ir, against 4% of all others.", "At Sn1 and Sn2, a coarser mesh of k-points may change the gradient by up to a quarter, or by 0.04 × 10²¹ V/m² where it is small."]}, "run_times": {"this_property": ["Our DFT code, r²SCAN single point with electric field gradients, 2 runs (7 atoms): 36 s (1,600 k-points) and 55 s (3,600 k-points) on 16 vCPUs (AMD EPYC).", "Our DFT code, r²SCAN single point (7 atoms, 768 k-points): 22 s on 16 vCPUs (AMD EPYC).", "Together these used 30 vCPU-minutes."]}}